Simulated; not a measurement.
{"formula": "Ba2V4Te3O18", "space_group": "C2/c", "property": "Bader charges", "method": {"name": "r²SCAN, with Bader's analysis of the density", "program": "our DFT code", "known_error": "In our tests on over 100 crystals, our DFT code's and VASP's mean charges of an element differed by 0.01 e in the median, and by about 0.3 e at most, in perchlorates, where our DFT code's match a calculation with all the electrons."}, "notes": ["Sites are numbered by element in the order of the structure's list, and are given only where an element's atoms differ by 0.05 e or more.", "A Bader charge is not an oxidation state: in a salt it's usually smaller, and in an alloy it also counts how the atoms share the space.", "Our own script averages the atoms' charges, and gives any maximum of the density on a bond between two like atoms of a non-metal or metalloid to those atoms.", "The values leave out spin–orbit coupling.", "The remaining notes are on the crystal's structure and ground state.", "In our tests on thirteen oxides of pentavalent V, the gap in r²SCAN was from 13% narrower than the measured one to 30% wider, and more often wider."], "values": {"mean_charges_e": {"Ba": 1.7, "V": 2.25, "Te": 2.5, "O": -1.11}, "charges_of_unlike_sites_e": {"O1": -1.19, "O2": -1.2, "O3": -0.99, "O4": -0.98, "O5": -1.24, "O6": -1.21, "O7": -0.96, "O8": -1.18, "O9": -1.01}, "mean_basin_volumes_Å3": {"Ba": 24.1, "V": 7.4, "Te": 17.3, "O": 15.6}}, "structure": {"cell": {"a": 19.897, "b": 5.672, "c": 14.824, "beta": 99.09}, "sites": [["Ba", "8f", 0.1648, 0.0761, 0.2937], ["V", "8f", 0.0169, 0.1014, 0.101], ["V", "8f", 0.2264, 0.0269, 0.0881], ["Te", "4e", 0, 0.635, 0.25], ["Te", "8f", 0.1102, 0.3965, 0.9681], ["O", "8f", 0.0264, 0.1814, 0.9822], ["O", "8f", 0.0442, 0.1438, 0.6848], ["O", "8f", 0.054, 0.2205, 0.3764], ["O", "8f", 0.0793, 0.278, 0.1483], ["O", "8f", 0.0909, 0.3157, 0.843], ["O", "8f", 0.167, 0.1209, 0.9872], ["O", "8f", 0.1962, 0.1863, 0.6443], ["O", "8f", 0.1942, 0.4258, 0.4359], ["O", "8f", 0.2371, 0.252, 0.1593]], "relaxed_in": "r²SCAN", "starting_structure": "a measured one from the Crystallography Open Database"}, "ground_state": {"method": "r²SCAN", "program": "our DFT code", "energy_above_hull_meV_per_atom": 0, "magnetic_order": "none"}, "run_times": {"this_property": ["Our DFT code, r²SCAN single point with Bader charges (54 atoms, 60 k-points): 36 s on 16 vCPUs (AMD EPYC)."]}}